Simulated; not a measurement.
{"formula": "TiAu3Zn5", "space_group": "P6_3/mcm", "property": "Bader charges", "method": {"name": "r²SCAN, with Bader's analysis of the density", "program": "our DFT code", "known_error": "In our tests on over 100 crystals, our DFT code's and VASP's mean charges of an element differed by 0.01 e in the median, and by about 0.3 e at most, in perchlorates, where our DFT code's match a calculation with all the electrons."}, "notes": ["Sites are numbered by element in the order of the structure's list, and are given only where an element's atoms differ by 0.05 e or more.", "A Bader charge is not an oxidation state: in a salt it's usually smaller, and in an alloy it also counts how the atoms share the space.", "Our own script averages the atoms' charges, and gives any maximum of the density on a bond between two like atoms of a non-metal or metalloid to those atoms.", "Electrons between the atoms, as in an electride, count as an atom's unless the density has a maximum there.", "The values leave out spin–orbit coupling."], "caution": "The crystal's structure or ground state is in some doubt; see the notes after the results.", "structure": {"cell": {"a": 7.714, "c": 5.435}, "sites": [["Ti", "2b", 0, 0, 0], ["Au", "6g", 0.3409, 0, 0.25], ["Zn", "4d", "1/3", "2/3", 0], ["Zn", "6g", 0.6731, 0, 0.25]], "relaxed_in": "r²SCAN", "starting_structure": "a calculated one from the Alexandria database"}, "values": {"mean_charges_e": {"Ti": 1.25, "Au": -1.03, "Zn": 0.37}, "charges_of_unlike_sites_e": {"Zn1": 0.43, "Zn2": 0.33}, "mean_basin_volumes_Å3": {"Ti": 11.2, "Au": 21.9, "Zn": 12.6}}, "ground_state": {"method": "r²SCAN", "program": "our DFT code", "energy_above_hull_meV_per_atom": 20, "magnetic_order": "antiferromagnetic"}, "notes_on_the_results": {"notes": ["The remaining notes are on the crystal's structure and ground state.", "Only some starts reach its moments, and DFT often gives such a metal moments that the real one lacks, so this one's may not be real.", "In its magnetic order, a distortion shifts atoms by up to 0.03 Å, which is averaged out in the structure that is given."]}, "run_times": {"this_property": ["Our DFT code, r²SCAN single point with Bader charges, 2 runs (36 atoms, 245 k-points, spin-polarised): 4.2 to 4.8 min each on 16 vCPUs (Intel Xeon)."]}}